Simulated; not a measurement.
{"material": "amorphous Al₃₈Si₃₆B₂₆ oxide", "family": "silicate glasses and oxynitrides", "design": {"base": "B", "second": "Si", "second_percent": 36, "third": "Al", "third_percent": 38, "fourth": null, "fourth_percent": 0, "nitrogen": 0}, "nominal_atomic_percent": {"Al": 14.18, "B": 9.7, "O": 62.69, "Si": 13.43}, "method": "One cell of this glass, which learned potentials quenched from the melt and DFT then relaxed. One cell's values scatter about the glass's. Springs kept the hot anions from pairing. So fast a quench leaves more disorder than a real glass has, and the composition may really crystallise or unmix. VASP then calculated the cells in r²SCAN+rVV10 at one k-point, without spin. A cell counts as relaxed if no force is over 0.15 eV/Å. A learned potential proposes how the ions follow a strain or a field, and directions in which it slides are pinned. That can leave one cell's modulus a fifth too high. The moduli are Voigt's averages, an upper bound. Neighbours are counted within 1.32 times the cation's usual distance to its three nearest anions, and their means are over the cations. The mean bond length averages each kind of bond's median. The formation energy is from the elements' crystals and molecules, whose runs had their own cutoff and k-meshes, with no correction. The electrons' responses are plain r²SCAN's. The spectrum is of independent electrons on a finer mesh, with the empty bands raised by HSE06's shift. Tauc's line is fitted where α is 30,000 to 200,000 per cm, and no gap is given where it ends well below the cells' lowest transitions. The index is at 633 nm, from ε∞ in a finite field, with that spectrum's dispersion.", "check_against_measurements": {"summary": "Against measurements on dense films and bulk glasses of oxides and oxynitrides, this method's mean error, and its root-mean-square error in a change, were: density 1% low and 5% (45 cases); Young's modulus 18% low and 21% (29 cases); index 1% high and 3% (34 cases); dielectric constant κ 3% low and 37% (76 cases); Tauc gap 13% low and 23% (31 cases, and 1 with no value). Over amorphous materials of all sorts, they were 1% high and 2% for 50 bond lengths, and 1% high and 13% for 53 coordination numbers. No formation energy or thermal conductivity was compared.", "properties": {"density": {"bar": "met", "least_change_taken_as_resolved": "12%"}, "Young's modulus": {"bar": "missed, with an error in a change of 21% (23% among films), against a bar of 11% and 64% for predicting no change", "least_change_taken_as_resolved": "26%"}, "refractive index": {"bar": "missed, with an error in a change of 4.1% among films, against a bar of 3.5% and 19% for predicting no change", "least_change_taken_as_resolved": "7%"}, "dielectric constant κ": {"bar": "missed, with an error in a change of 37% (45% among films), against a bar of 15% and 90% for predicting no change", "least_change_taken_as_resolved": "57%"}, "Tauc gap": {"bar": "missed, with an error in a change of 23%, against a bar of 9% and 39% for predicting no change", "least_change_taken_as_resolved": "26%"}, "mean bond length": {"bar": "missed, with an error in a change of 2.7% among films, against a bar of 2% and 22% for predicting no change", "least_change_taken_as_resolved": "4%"}, "mean coordination number": {"bar": "missed, with an error in a change of 13% (15% among films), against a bar of 10% and 69% for predicting no change", "least_change_taken_as_resolved": "17%"}}}, "atoms_in_the_cell": {"Al": 14, "B": 10, "O": 64, "Si": 14}, "density_g_per_cm3": 2.297, "youngs_modulus_gpa": 53.274, "mean_coordination": 3.895, "mean_bond_length_angstrom": 1.642, "formation_energy_ev_per_atom": -2.896, "bulk_modulus_gpa": 22.067, "shear_modulus_gpa": 24.268, "failures": [], "structure_from_the_learned_potential": {"cubic_cell_side_angstrom": 11.144, "positions_angstrom": {"Al": [[6.018, 3.667, 8.707], [2.867, 4.865, 3.74], [1.241, 8.603, 4.056], [6.26, 6.143, 7.361], [8.124, 9.543, 1.426], [3.246, 10.653, 5.549], [7.01, 7.588, 3.187], [1.794, 2.825, 5.511], [3.78, 4.877, 6.369], [7.9, 10.768, 5.926], [6.232, 4.841, 4.233], [5.545, 1.096, 4.338], [4.192, 7.924, 7.559], [9.875, 2.513, 1.73]], "B": [[4.434, 2.17, 1.727], [7.268, 6.782, 0.605], [4.841, 4.106, 0.05], [8.68, 4.629, 0.347], [7.895, 1.579, 7.871], [1.17, 2.491, 2.89], [9.051, 0.012, 0.521], [1.627, 0.442, 4.141], [2.18, 6.847, 2.193], [11.113, 0.575, 10.843]], "O": [[2.482, 5.534, 2.232], [7.475, 2.638, 8.372], [7.198, 5.636, 5.712], [6.574, 5.949, 2.998], [8.321, 0.482, 7.428], [9.935, 1.144, 0.341], [2.166, 1.079, 5.243], [7.334, 5.268, 8.496], [5.617, 7.571, 6.523], [8.86, 3.833, 1.385], [1.314, 8.791, 10.05], [6.137, 6.703, 11.06], [9.652, 6.425, 9.12], [1.074, 1.103, 3.12], [4.984, 1.805, 2.884], [5.043, 6.837, 8.782], [10.917, 10.996, 9.705], [9.019, 4.16, 10.237], [1.599, 7.439, 1.088], [9.29, 9.856, 5.45], [8.876, 2.628, 5.705], [4.87, 2.333, 8.469], [3.573, 1.289, 1.087], [2.691, 9.932, 0.787], [7.33, 0.83, 4.668], [9.749, 5.064, 5.187], [1.138, 0.862, 0.271], [10.771, 8.774, 3.484], [5.899, 3.801, 10.433], [3.07, 3.18, 6.688], [3.72, 7.79, 10.825], [7.006, 3.308, 4.018], [3.6, 0.438, 7.193], [4.725, 10.713, 4.626], [2.404, 7.612, 3.288], [5.233, 4.676, 7.327], [6.501, 9.882, 6.272], [7.402, 7.943, 1.408], [3.098, 6.503, 7.056], [9.639, 9.927, 0.611], [0.372, 3.048, 2.013], [0.232, 3.09, 6.053], [8.607, 7.394, 4.267], [4.54, 3.44, 1.221], [1.579, 10.313, 7.962], [8.306, 5.947, 0.514], [8.166, 9.474, 3.148], [3.808, 9.027, 6.051], [2.013, 5.21, 5.363], [3.116, 0.359, 9.816], [4.429, 4.828, 4.652], [9.637, 4.211, 7.679], [5.775, 8.411, 4.025], [1.901, 10.249, 4.284], [9.168, 7.135, 6.725], [7.739, 0.047, 0.817], [10.594, 8.741, 8.238], [0.481, 6.303, 7.445], [9.219, 1.844, 3.176], [2.059, 3.214, 3.745], [4.05, 5.198, 10.821], [1.172, 7.883, 5.628], [3.934, 9.297, 8.61], [5.139, 1.998, 5.769]], "Si": [[2.684, 0.313, 0.231], [10.321, 7.192, 7.876], [3.108, 10.627, 8.48], [4.704, 6.606, 10.36], [8.894, 5.002, 8.882], [8.154, 2.237, 4.292], [1.617, 6.539, 6.312], [4.257, 2.007, 7.074], [9.345, 8.971, 4.132], [9.943, 3.746, 6.167], [8.691, 6.256, 5.46], [2.338, 8.481, 0.124], [5.407, 9.053, 5.43], [0.488, 9.697, 9.007]]}}, "structure_relaxed_by_dft": {"cubic_cell_side_angstrom": 11.123, "positions_angstrom": {"Al": [[6.103, 3.67, 8.659], [2.857, 4.953, 3.764], [1.288, 8.595, 4.054], [6.291, 6.149, 7.358], [8.047, 9.502, 1.318], [3.288, 10.653, 5.551], [7.042, 7.636, 3.159], [1.831, 2.816, 5.515], [3.793, 4.907, 6.38], [7.948, 10.764, 5.88], [6.23, 4.893, 4.221], [5.569, 1.114, 4.333], [4.246, 7.945, 7.63], [9.846, 2.599, 1.732]], "B": [[4.423, 2.019, 1.704], [6.922, 6.71, 0.662], [4.854, 3.901, 11.013], [8.518, 4.622, 0.325], [7.983, 1.578, 7.801], [1.167, 2.547, 2.906], [9.002, 0.071, 0.556], [1.665, 0.458, 4.12], [2.16, 6.77, 2.19], [11.078, 0.555, 10.882]], "O": [[2.564, 5.478, 2.158], [7.528, 2.624, 8.294], [7.199, 5.669, 5.685], [6.613, 5.985, 2.974], [8.424, 0.478, 7.372], [9.919, 1.179, 0.406], [2.21, 1.08, 5.237], [7.38, 5.25, 8.449], [5.657, 7.602, 6.566], [8.777, 3.893, 1.404], [1.048, 8.782, 10.087], [5.635, 6.678, 0.273], [9.64, 6.488, 9.13], [1.081, 1.156, 3.142], [5.033, 1.857, 2.883], [5.148, 6.817, 8.812], [10.87, 11.097, 9.663], [9.046, 4.185, 10.237], [1.497, 7.414, 1.164], [9.316, 9.862, 5.34], [8.864, 2.671, 5.742], [4.916, 2.353, 8.468], [3.573, 1.004, 1.269], [2.8, 9.702, 0.634], [7.355, 0.863, 4.658], [9.78, 5.079, 5.189], [1.123, 0.636, 0.402], [10.816, 8.751, 3.423], [6.046, 3.763, 10.402], [3.099, 3.199, 6.686], [3.274, 7.404, 10.441], [7.006, 3.358, 4.046], [3.607, 0.464, 7.214], [4.765, 10.705, 4.627], [2.375, 7.452, 3.356], [5.264, 4.686, 7.307], [6.555, 9.891, 6.273], [7.277, 7.926, 1.32], [3.135, 6.541, 7.113], [9.571, 9.939, 0.541], [0.378, 3.1, 2.011], [0.266, 3.084, 6.044], [8.657, 7.375, 4.232], [4.458, 3.18, 0.982], [1.592, 10.286, 7.997], [7.894, 5.85, 0.34], [8.169, 9.362, 3.047], [3.85, 9.046, 6.101], [2.038, 5.281, 5.405], [3.086, 0.411, 9.839], [4.435, 4.889, 4.654], [9.715, 4.253, 7.696], [5.803, 8.386, 4.062], [1.962, 10.238, 4.234], [9.15, 7.146, 6.713], [7.691, 0.094, 0.877], [10.486, 8.844, 8.158], [0.504, 6.407, 7.484], [9.241, 1.933, 3.202], [2.056, 3.276, 3.771], [3.989, 4.888, 10.494], [1.225, 7.96, 5.66], [3.966, 9.32, 8.673], [5.156, 2.0, 5.771]], "Si": [[2.688, 0.158, 0.273], [10.287, 7.265, 7.875], [3.116, 10.639, 8.509], [4.521, 6.404, 10.272], [8.937, 5.034, 8.886], [8.158, 2.294, 4.31], [1.655, 6.614, 6.361], [4.282, 2.027, 7.081], [9.378, 8.938, 4.05], [9.97, 3.767, 6.182], [8.702, 6.261, 5.443], [2.17, 8.321, 0.028], [5.446, 9.045, 5.464], [0.402, 9.757, 8.983]]}}, "run_times": ["melt and quench on the learned potential PET-MAD-S 1.6 (with VASP's single points, to correct its pressure), 6 runs (99 to 102 atoms): 6,320 to 8,778 s each on 4 vCPUs (AMD EPYC).", "r²SCAN+rVV10 relaxation in VASP, 6 runs (99 to 102 atoms): 193 to 539 s each on 16 vCPUs (AMD EPYC, Intel Xeon).", "r²SCAN response to a field in VASP, 4 runs (99 to 102 atoms): 537 to 1,494 s each on 16 vCPUs (AMD EPYC, Intel Xeon).", "r²SCAN response to a field in VASP (again, by damped steps, as the Born charges had missed their sum rule), 3 runs (99 to 102 atoms): 975 to 2,071 s each on 16 vCPUs (AMD EPYC, Intel Xeon).", "r²SCAN+rVV10 force constants in VASP, 4 runs (99 to 102 atoms): 438 to 824 s each on 16 vCPUs (AMD EPYC, Intel Xeon).", "r²SCAN+rVV10 elastic constants in VASP, 6 runs (99 to 102 atoms): 643 to 1,176 s each on 16 vCPUs (AMD EPYC, Intel Xeon).", "HSE06 levels in VASP, 4 runs (99 to 102 atoms): 75 to 184 s each on 16 vCPUs (AMD EPYC, Intel Xeon).", "r²SCAN optical spectrum in VASP, 4 runs (99 to 102 atoms): 469 to 759 s each on 16 vCPUs (AMD EPYC)."]}